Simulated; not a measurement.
{"formula": "AlP", "space_group": "F-43m", "property": "the optical frequencies, with the atoms that move in each", "method": {"name": "lattice dynamics at Γ, starting from the crystal as relaxed in vdW-DF3-opt2", "program": "VASP 6.6.1", "run_in": "vdW-DF3-opt2", "as_run": ["VASP calculated the vibrations at Γ from displacements in vdW-DF3-opt2, for the relaxed crystal."], "in_general": "The harmonic frequencies at the zone centre of the primitive cell are calculated in the ground state's own method and magnetic order, for a metal or an insulator. They leave out the longitudinal shift, anharmonicity and the rest of the zone, so they can't show that a crystal is stable. Against 15 or more crystals' measurements, r²SCAN's and HSE06's highest frequency was typically 2 or 3% off, more if soft. Our DFT code gives the force constants, or VASP the forces on displaced atoms, from which our own scripts take them. The scripts impose the crystal's symmetry and the acoustic sum rule, and find the modes."}, "notes": ["VASP calculated the vibrations at Γ from displacements in vdW-DF3-opt2, for the relaxed crystal."], "structure": {"cell": {"a": 5.486}, "sites": [["Al", "4a", 0, 0, 0], ["P", "4c", 0.25, 0.25, 0.25]], "relaxed_in": "vdW-DF3-opt2", "starting_structure": "a measured one from the Crystallography Open Database"}, "values": {"lowest_optical_vibration_at_Γ_in_cm⁻¹": 432, "highest_vibration_at_Γ_without_the_longitudinal_shift_in_cm⁻¹": 432}, "notes_on_the_results": {"notes": ["Optical vibrations at Γ in cm⁻¹: 432 (×3). Its kinetic energy is 53% Al and 47% P. In a polar crystal these are the transverse frequencies.", "Each element's frequency in cm⁻¹, if one of its atoms moved in every primitive cell, all in step, with the other atoms held, as a root mean square over sites and directions: Al 316 and P 295. That leaves out the forces between an atom and its own copies, the nearest 3.9 Å away, so an atom that moved alone could be far faster. The root mean square of all the frequencies at Γ, with the three acoustic ones as zero, is 306 cm⁻¹."]}, "run_times": {"this_calculation": ["VASP, vdW-DF3-opt2 forces in one displaced cell for Γ phonons, 2 runs (2 atoms, 6×6×6 k-mesh): 15 to 17 s each on 16 vCPUs (AMD EPYC)."]}}